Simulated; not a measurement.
{"formula": "C38H18O12S2", "space_group": "P-1", "property": "orbital make-up of the electronic states", "method": {"name": "r²SCAN+rVV10, with Löwdin's projections of the states", "program": "our DFT code", "known_error": "In our tests on 61 crystals, our DFT code and VASP agreed within 0.05 eV on a centre and 1 point on a share nine times in ten, but another choice of orbitals often changes a share by 10 to 60% of itself, and typically moves a centre by 0.1 eV, or by 0.3 for an early metal's d and 0.7 for a metal's p."}, "notes": ["Our DFT code projects the states on free atoms' orbitals, made orthogonal by Löwdin's method, and our own script averages over energy, so counts and shares are approximate.", "A shell's centre is the mean energy of the middle 80% of its filled states, over all its element's atoms, and its marks are the means around their 10% and 90% points. Its count includes its share of the bonds, so a formally empty shell has one too.", "Energies are from the valence-band top, and states are counted down to −12 eV. A shell may have gaps between its marks, so its centre is a mean and needn't be a level. Weight in a distant band can pull a mark far out, and the centre too.", "The shares of the highest filled and the lowest empty state are means over any states that are degenerate with them. Those within 0.3 eV can differ, since a flatter band nearby can outweigh that state.", "The rest of the states lies in shells that aren't named, such as most elements' outer s, or in no orbital, as between the atoms."], "caution": "Some of these results are doubtful; see the notes after them.", "values": {"filled_shells": {"C 2p": {"electrons_per_atom": 2.6, "centre_eV": -5.2, "lower_mark_eV": -9.4, "upper_mark_eV": -1.2}, "H 1s": {"electrons_per_atom": 0.7, "centre_eV": -5.8, "lower_mark_eV": -9.3, "upper_mark_eV": -3.6}, "O 2p": {"electrons_per_atom": 4.4, "centre_eV": -3.91, "lower_mark_eV": -8.1, "upper_mark_eV": -0.5}, "S 3p": {"electrons_per_atom": 1.8, "centre_eV": -6.06, "lower_mark_eV": -10.5, "upper_mark_eV": -2.8}}, "shares_within_0.3_eV_of_the_valence_band_top_percent": {"O 2p": 65, "C 2p": 28, "S 3p": 2, "the rest": 5}, "shares_within_0.3_eV_of_the_conduction_band_bottom_percent": {"C 2p": 83, "O 2p": 15, "the rest": 2}, "shares_of_the_highest_filled_state_percent": {"C 2p": 62, "O 2p": 36, "the rest": 2}, "shares_of_the_lowest_empty_state_percent": {"C 2p": 82, "O 2p": 16, "the rest": 2}}, "structure": {"cell": {"a": 8.315, "b": 8.831, "c": 10.167, "alpha": 97.93, "beta": 103.3, "gamma": 108.96}, "sites": [["C", "2i", 0.0158, 0.3518, 0.3164], ["C", "2i", 0.053, 0.2185, 0.3513], ["C", "2i", 0.0578, 0.3799, 0.7525], ["C", "2i", 0.0748, 0.5811, 0.2067], ["C", "2i", 0.0977, 0.246, 0.7901], ["C", "2i", 0.1118, 0.4462, 0.2397], ["C", "2i", 0.1206, 0.8038, 0.0886], ["C", "2i", 0.1528, 0.4775, 0.6769], ["C", "2i", 0.1658, 0.6732, 0.1276], ["C", "2i", 0.189, 0.185, 0.3099], ["C", "2i", 0.2008, 0.8879, 0.0016], ["C", "2i", 0.2286, 0.2061, 0.749], ["C", "2i", 0.2434, 0.4054, 0.1949], ["C", "2i", 0.2846, 0.2749, 0.2315], ["C", "2i", 0.2919, 0.6263, 0.0799], ["C", "2i", 0.2866, 0.441, 0.6375], ["C", "2i", 0.3198, 0.3045, 0.673], ["C", "2i", 0.3243, 0.8377, 0.9541], ["C", "2i", 0.3729, 0.7092, 0.9927], ["H", "2i", 0.0188, 0.8534, 0.5878], ["H", "2i", 0.1632, 0.9859, 0.9681], ["H", "2i", 0.2242, 0.0854, 0.3425], ["H", "2i", 0.2603, 0.1013, 0.772], ["H", "2i", 0.3595, 0.5156, 0.5787], ["H", "2i", 0.3896, 0.2425, 0.2043], ["H", "2i", 0.3823, 0.898, 0.8807], ["H", "2i", 0.4203, 0.2715, 0.6379], ["H", "2i", 0.4673, 0.6709, 0.9533], ["O", "2i", 0.0083, 0.1573, 0.8689], ["O", "2i", 0.1132, 0.608, 0.643], ["O", "2i", 0.2345, 0.9263, 0.4792], ["O", "2i", 0.329, 0.4945, 0.1141], ["O", "2i", 0.4105, 0.7516, 0.4824], ["O", "2i", 0.4735, 0.9661, 0.6892], ["S", "2i", 0.4052, 0.9114, 0.5376]], "relaxed_in": "r²SCAN+rVV10", "starting_structure": "a measured one from the Crystallography Open Database"}, "ground_state": {"method": "r²SCAN+rVV10", "program": "our DFT code", "energy_above_hull_meV_per_atom": 256, "magnetic_order": "none"}, "notes_on_the_results": {"notes": ["What a shell has below the lowest energy that is counted, as in the 2s bands of N, O and F, is left out, so its count can be short. That limit may run through a band here, so the marks and centres of S 3p may depend on it.", "The remaining notes are on the crystal's structure and ground state.", "In our tests on crystals of molecules, so narrow a gap in r²SCAN+rVV10 was typically 25 to 40% narrower than HSE06's, which may itself be too narrow."]}, "run_times": {"this_property": ["Our DFT code, r²SCAN+rVV10 single point with density of states (70 atoms, 36 k-points, 336-point k-mesh for the density of states): 3.0 min on 16 vCPUs (AMD EPYC)."]}}